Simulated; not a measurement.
{"material": "amorphous SiO₂/largely crystalline HfO₂ with an oxide layer of 50% Mg and 50% Tm, at 3.6×10¹⁴ cations/cm²", "family": "thinner and thicker dipole layers between amorphous silica and largely crystalline hafnia", "design": {"dopant": "Mg", "codopant": "Tm", "share": 50, "cations": 4}, "added_cations_1e14_per_cm2": {"Mg": 1.81, "Tm": 1.81}, "method": "Learned potentials made this structure. NEP89 quenched the two films, and PET-MAD relaxed them, and then, with every mass set to 25 u, melted the middle of the stack at 5000 K, held it at 3200 K for 4.5 ps, cooled it to 1400 K in 9 ps and then to 100 K, and relaxed it. r²SCAN in our DFT code at 500 eV (PAW, Γ point, dipole correction) then relaxed it for up to 12 steps, towards 0.12 eV/Å. Atoms tagged 0 stayed where the potentials put them, and those tagged 2 moved as one body. The undoped stacks' and crystalline oxides' values were calculated beforehand in our DFT code, with the same PAW files. A threshold shift is the vacuum step of a blank, which is the same stack with a layer of HfO₂, less this stack's. The learned potential is poor for open 4f shells, so it melted Lu in place of Tm, and only the DFT relaxation tells the two apart. There Tm is trivalent, with its 4f electrons held in the core, so their levels are left out of the gap. The blank's layer has as many cations as this one. What HSE06 adds to the blank is taken from a blank with eight. No cell was tested for whether bonds still join the silica to the hafnia.", "check_against_measurements": "At this dose the method failed its check. With La, Al and Y, mean shifts from the blank were 0.165 V off, where predicting no shift gives 0.166, though the three came out in the measured order. From the stack with no layer, which wasn't the check's zero, they were 0.05 V off. The measured values were interpolated or scaled from other doses, and the other elements and quantities are unchecked at this one. Measured with Mg alone, in other stacks: −0.2 V (Ritzenthaler et al., ICICDT 2015) and −0.5 V (Sato et al., VLSI Symposium 2008), both at unknown doses. No measured shift was compared for Tm.", "limits": "There is no silicon channel, gate metal or fixed charge, and the layer was put at the interface by hand. The potentials have no explicit long-range electrostatics. PET-MAD's energies favour large dipoles more than r²SCAN's do, so it probably exaggerates differences between layers. The slab's free faces can set its gap. The melt's height is fixed by an assumed volume for each oxide, which the added thickness mostly repeats.", "note": "This is one small glass. Its step scatters from glass to glass by 0.6 to 1.2 V, depending on the layer, so only the mean of many is a prediction. A state's shares are as our DFT code divides it among the atoms, and another division would give other shares.", "caution": "Some of these results are doubtful; see the notes after them.", "zero_of_the_shifts": "The blank only adds HfO₂ to HfO₂, which should shift nothing, yet its vacuum step lies 0.21 ± 0.05 V from that of the stack with no layer, for an unknown cause. So the zero of these shifts is unsure by about that much, and those from the blank were mostly more negative than the measured ones.", "threshold_shift_of_all_cells_V": {"mean": -0.26, "standard_error": 0.084, "cells": 127, "mean_from_the_stack_with_no_layer": -0.047}, "r2SCAN": {"vacuum_step_hafnia_less_silica_eV": 1.839, "slab_gap_eV": 2.231, "highest_filled_state_shares": {"O": 0.96, "Si": 0.0, "Hf": 0.04, "Mg": 0.0, "Tm": 0.0}, "lowest_empty_state_shares": {"O": 0.65, "Si": 0.33, "Hf": 0.01, "Mg": 0.02, "Tm": 0.0}, "threshold_shift_V": -3.286, "largest_force_left_eV_per_angstrom": 0.105, "dopants": {"Mg": {"effective_coordination_number": 3.71, "oxygen_bond_angstrom": 1.964, "share_of_its_oxygens_on_Si": 0.38, "share_of_its_oxygens_on_Hf": 0.75}, "Tm": {"effective_coordination_number": 4.54, "oxygen_bond_angstrom": 2.137, "share_of_its_oxygens_on_Si": 0.2, "share_of_its_oxygens_on_Hf": 0.9}}, "Si_O_Si_bridges": 42, "oxygens_on_one_Si": 11, "O_O_bonds": 0}, "structure_from_the_learned_potentials": {"cell_angstrom": [10.5, 10.5, 27.0], "elements": "O Si O O O O Si O O O Si O O Si O O Si Si Si O O Si O O O Si Si O Si O O O Si O O Si Si O O Si O Si O Si O O O O Si Si O O Si O O Si O O Si O O O O O O O Si O O O Si O O O Hf O O O O O Hf O O Hf O O Hf O O O Hf O O O Hf O O O Hf O Hf O O O O O O O O O O O Hf O O Hf Hf Hf O O Hf O O Hf Hf Hf Hf Hf Hf Hf O O O Hf Hf Hf O O O O O O Hf O O O Mg O Mg O Tm O Tm", "tags": "010010001011001101110100101100110100100110001000000100100001011101101111112212221112112212212112212111222112122222112122222121222111111121111212111111111", "positions_angstrom": [[7.891, 5.193, 6.166], [9.321, 3.075, 9.503], [6.822, 0.282, 7.896], [1.609, 0.13, 7.847], [1.724, 1.314, 10.158], [0.536, 1.276, 5.725], [8.693, 3.921, 6.83], [8.406, 7.182, 7.868], [2.82, 8.748, 11.348], [0.491, 7.145, 7.76], [9.453, 5.346, 11.194], [7.882, 2.274, 9.653], [2.058, 3.404, 5.216], [9.74, 7.282, 8.806], [10.026, 6.248, 9.977], [6.978, 8.779, 9.708], [4.563, 2.6, 8.105], [2.246, 8.45, 12.899], [2.23, 1.628, 11.672], [7.898, 5.217, 11.315], [5.439, 8.671, 7.6], [8.314, 9.056, 10.59], [3.94, 5.146, 5.078], [1.858, 6.798, 5.487], [2.518, 3.262, 11.619], [4.308, 0.776, 5.776], [7.538, 0.924, 12.539], [0.586, 8.611, 12.829], [6.03, 9.64, 8.75], [7.02, 7.79, 5.693], [5.26, 9.348, 12.094], [3.595, 0.704, 11.7], [7.302, 1.797, 8.162], [9.546, 8.774, 9.524], [4.41, 7.724, 5.332], [0.564, 7.515, 6.164], [9.723, 7.713, 12.918], [9.622, 7.086, 5.536], [4.414, 2.258, 5.028], [3.645, 3.909, 10.706], [8.742, 1.926, 12.694], [1.221, 1.483, 8.649], [6.127, 2.892, 8.203], [3.434, 6.524, 5.814], [5.627, 5.461, 8.92], [3.928, 3.719, 7.15], [5.436, 10.142, 5.419], [4.317, 1.161, 7.368], [8.194, 6.815, 6.287], [3.628, 3.622, 5.562], [8.135, 2.38, 6.878], [7.083, 0.05, 13.899], [0.884, 2.815, 6.146], [3.536, 6.479, 7.424], [10.137, 1.821, 8.888], [1.424, 10.497, 6.225], [8.848, 4.271, 8.391], [2.868, 0.084, 5.488], [5.616, 8.594, 5.983], [10.009, 3.824, 10.756], [0.703, 9.109, 5.906], [8.004, 10.477, 11.276], [4.94, 4.247, 11.628], [4.695, 10.049, 9.601], [10.112, 3.799, 6.057], [4.009, 2.764, 9.588], [4.134, 5.633, 8.604], [1.507, 2.741, 7.662], [2.374, 6.877, 13.28], [8.623, 8.01, 11.779], [4.088, 9.746, 11.08], [3.132, 5.174, 9.77], [10.161, 6.052, 12.579], [8.314, 9.225, 16.736], [10.257, 0.518, 20.443], [8.509, 9.902, 20.156], [6.341, 2.176, 16.131], [6.757, 9.58, 21.968], [8.508, 7.179, 19.964], [8.504, 1.929, 19.957], [10.372, 4.499, 16.818], [3.591, 2.443, 16.4], [1.953, 5.909, 16.07], [5.006, 8.433, 21.545], [8.952, 1.004, 15.673], [7.021, 3.876, 14.239], [1.506, 8.435, 21.549], [1.505, 4.656, 20.159], [3.047, 8.378, 17.504], [5.006, 9.903, 20.153], [8.506, 3.18, 21.543], [5.189, 10.151, 15.574], [8.507, 4.654, 20.156], [3.088, 5.628, 18.293], [7.068, 0.261, 16.166], [3.257, 1.888, 21.912], [3.261, 7.139, 21.921], [8.64, 3.646, 16.614], [6.756, 5.768, 20.447], [1.495, 3.388, 17.026], [10.167, 10.251, 16.67], [3.996, 1.9, 13.996], [5.004, 4.655, 20.157], [6.753, 7.14, 21.916], [6.755, 1.888, 21.91], [3.379, 0.71, 18.221], [10.068, 5.834, 15.346], [5.002, 7.18, 19.961], [6.073, 1.726, 12.481], [5.004, 1.929, 19.956], [10.253, 1.886, 21.915], [1.506, 9.904, 20.156], [3.256, 0.518, 20.441], [1.503, 7.182, 19.966], [9.015, 7.928, 14.327], [6.717, 4.368, 16.291], [8.508, 8.432, 21.547], [1.316, 5.482, 14.211], [3.255, 9.581, 21.969], [1.503, 1.931, 19.959], [5.005, 3.18, 21.542], [10.258, 9.579, 21.972], [10.254, 7.137, 21.925], [1.71, 7.096, 17.857], [10.256, 5.77, 20.45], [2.045, 2.273, 14.817], [1.504, 3.182, 21.545], [6.758, 0.517, 20.441], [3.255, 5.77, 20.449], [5.143, 3.535, 13.641], [3.054, 9.43, 13.95], [10.346, 5.917, 18.172], [6.495, 0.551, 18.112], [3.449, 4.49, 16.649], [8.944, 7.351, 16.228], [5.043, 1.939, 17.829], [6.755, 4.328, 21.97], [5.272, 3.986, 17.694], [10.452, 0.644, 18.299], [0.37, 3.539, 14.642], [7.434, 6.182, 16.665], [10.255, 4.327, 21.972], [4.979, 0.142, 13.588], [3.254, 4.328, 21.972], [4.965, 4.838, 15.26], [2.826, 4.141, 14.321], [6.545, 4.459, 10.314], [1.439, 1.442, 13.035], [1.639, 1.708, 18.018], [1.423, 0.649, 15.966], [3.235, 9.953, 16.351], [0.278, 8.295, 16.805], [8.878, 2.78, 14.525]]}, "structure_after_r2SCAN": {"cell_angstrom": [10.5, 10.5, 27.0], "elements": "O Si O O O O Si O O O Si O O Si O O Si Si Si O O Si O O O Si Si O Si O O O Si O O Si Si O O Si O Si O Si O O O O Si Si O O Si O O Si O O Si O O O O O O O Si O O O Si O O O Hf O O O O O Hf O O Hf O O Hf O O O Hf O O O Hf O O O Hf O Hf O O O O O O O O O O O Hf O O Hf Hf Hf O O Hf O O Hf Hf Hf Hf Hf Hf Hf O O O Hf Hf Hf O O O O O O Hf O O O Mg O Mg O Tm O Tm", "tags": "010010001011001101110100101100110100100110001000000100100001011101101111112212221112112212212112212111222112122222112122222121222111111121111212111111111", "positions_angstrom": [[7.891, 5.193, 6.166], [9.335, 3.068, 9.506], [6.822, 0.282, 7.896], [1.609, 0.13, 7.847], [1.712, 1.312, 10.155], [0.536, 1.276, 5.725], [8.693, 3.921, 6.83], [8.406, 7.182, 7.868], [2.872, 8.74, 11.257], [0.491, 7.145, 7.76], [9.508, 5.338, 11.175], [7.89, 2.286, 9.636], [2.058, 3.404, 5.216], [9.74, 7.282, 8.806], [10.049, 6.242, 9.946], [6.989, 8.742, 9.68], [4.563, 2.6, 8.105], [2.378, 8.38, 12.822], [2.276, 1.598, 11.659], [7.95, 5.218, 11.269], [5.439, 8.671, 7.6], [8.345, 9.031, 10.555], [3.94, 5.146, 5.078], [1.858, 6.798, 5.487], [2.54, 3.244, 11.606], [4.308, 0.776, 5.776], [7.697, 0.969, 12.337], [0.72, 8.538, 12.819], [6.03, 9.64, 8.75], [7.02, 7.79, 5.693], [5.345, 9.314, 11.953], [3.66, 0.714, 11.616], [7.302, 1.797, 8.162], [9.566, 8.77, 9.482], [4.41, 7.724, 5.332], [0.564, 7.515, 6.164], [9.835, 7.668, 12.918], [9.622, 7.086, 5.536], [4.414, 2.258, 5.028], [3.678, 3.895, 10.714], [8.913, 1.962, 12.424], [1.221, 1.483, 8.649], [6.127, 2.892, 8.203], [3.434, 6.524, 5.814], [5.647, 5.499, 8.888], [3.928, 3.719, 7.15], [5.436, 10.142, 5.419], [4.317, 1.161, 7.368], [8.194, 6.815, 6.287], [3.628, 3.622, 5.562], [8.135, 2.38, 6.878], [7.338, 0.057, 13.683], [0.884, 2.815, 6.146], [3.536, 6.479, 7.424], [10.133, 1.815, 8.859], [1.424, 10.497, 6.225], [8.848, 4.271, 8.391], [2.868, 0.084, 5.488], [5.616, 8.594, 5.983], [10.078, 3.834, 10.709], [0.703, 9.109, 5.906], [8.072, 10.513, 11.066], [5.01, 4.211, 11.573], [4.691, 10.077, 9.539], [10.112, 3.799, 6.057], [3.989, 2.762, 9.57], [4.144, 5.667, 8.625], [1.507, 2.741, 7.662], [2.561, 6.794, 13.104], [8.723, 8.07, 11.796], [4.119, 9.754, 11.027], [3.167, 5.184, 9.794], [10.246, 6.028, 12.508], [8.662, 9.099, 16.667], [10.643, 0.353, 20.281], [8.895, 9.737, 19.994], [6.664, 2.021, 15.93], [7.143, 9.415, 21.806], [8.894, 7.013, 19.802], [8.891, 1.763, 19.794], [10.675, 4.356, 16.654], [3.933, 2.359, 16.287], [2.283, 5.78, 15.932], [5.392, 8.267, 21.383], [9.278, 0.821, 15.45], [7.286, 3.746, 14.087], [1.892, 8.269, 21.386], [1.891, 4.49, 19.996], [3.48, 8.156, 17.35], [5.392, 9.738, 19.991], [8.892, 3.014, 21.38], [5.518, 9.979, 15.401], [8.893, 4.488, 19.994], [3.431, 5.47, 18.148], [7.402, 0.105, 16.011], [3.644, 1.722, 21.75], [3.647, 6.973, 21.759], [8.963, 3.486, 16.413], [7.142, 5.602, 20.285], [1.794, 3.213, 16.826], [10.506, 10.123, 16.51], [4.221, 1.777, 13.911], [5.39, 4.49, 19.995], [7.139, 6.974, 21.754], [7.141, 1.722, 21.748], [3.754, 0.549, 18.04], [10.388, 5.759, 15.233], [5.388, 7.014, 19.799], [6.215, 1.714, 12.31], [5.39, 1.763, 19.794], [10.639, 1.721, 21.753], [1.892, 9.738, 19.994], [3.642, 0.353, 20.279], [1.889, 7.016, 19.804], [9.179, 7.822, 14.351], [7.047, 4.239, 16.148], [8.894, 8.266, 21.385], [1.601, 5.381, 14.108], [3.641, 9.415, 21.806], [1.889, 1.766, 19.796], [5.391, 3.014, 21.38], [10.644, 9.413, 21.81], [10.64, 6.971, 21.762], [2.073, 6.962, 17.723], [10.642, 5.604, 20.288], [2.322, 2.192, 14.794], [1.89, 3.016, 21.382], [7.144, 0.351, 20.278], [3.641, 5.604, 20.287], [5.364, 3.445, 13.577], [3.239, 9.322, 13.855], [10.647, 5.838, 17.955], [6.86, 0.417, 17.926], [3.801, 4.384, 16.522], [9.304, 7.206, 16.282], [5.399, 1.795, 17.692], [7.141, 4.162, 21.808], [5.642, 3.837, 17.545], [10.803, 0.497, 18.135], [0.65, 3.474, 14.536], [7.787, 6.014, 16.61], [10.642, 4.162, 21.81], [5.232, 0.074, 13.483], [3.64, 4.162, 21.81], [5.292, 4.778, 15.15], [3.142, 4.043, 14.204], [6.57, 4.511, 10.288], [1.544, 1.363, 13.035], [1.996, 1.543, 17.872], [1.777, 0.522, 15.862], [3.562, 9.755, 16.211], [0.689, 8.208, 16.669], [9.171, 2.626, 14.355]]}, "notes_on_the_results": {"known_limit": "Where our DFT code holds a lanthanide's 4f shell in the core, it uses pslibrary's PAW files with an added f projector. That projector was set by agreement with VASP, so a repeat in VASP isn't wholly independent. "}, "run_times": ["melt and quench of 2 cells with the learned potential PET-MAD, 64 runs (153 atoms): 1,889 to 3,567 s each on 4 vCPUs (AMD EPYC, Intel Xeon).", "r²SCAN relaxation in our DFT code, 128 runs (153 atoms): 100 to 646 s each on 16 vCPUs (AMD EPYC, Intel Xeon).", "HSE06 single point in our DFT code, 4 runs (153 atoms): 414 to 759 s each on 16 vCPUs (AMD EPYC)."]}